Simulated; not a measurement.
{"formula": "Sn6P2Se3S", "space_group": "C2/m", "property": "electric field gradients and quadrupole couplings", "method": {"name": "r²SCAN+rVV10", "program": "dft", "known_error": "In our tests on 74 crystals, 83 quadrupole couplings of various elements lay typically 10% from the measured ones, and within 25% four times in five, though small ones can be far off."}, "notes": ["The gradients are for atoms at rest. Vzz is the tensor's principal value of largest size. A coupling is the size of eQVzz/h, for the isotope's tabulated quadrupole moment Q (Stone, IAEA, INDC(NDS)-0833, 2021). A site's number counts its element's sites in the structure's order.", "Spin–orbit coupling is left out, which can move the gradients at and beside Sn. In our tests it moved some heavy elements' by next to nothing, and Bi's in Bi₂Se₃ by over half."], "caution": "Some of these results are doubtful; see the notes after them.", "values": {"sites": {"Sn1": {"Vzz_1e21_V_per_m2": 6.58, "asymmetry": 0.26}, "Sn2": {"Vzz_1e21_V_per_m2": 2.73, "asymmetry": 0.44}, "Sn3": {"Vzz_1e21_V_per_m2": -6.7, "asymmetry": 0.02}, "P": {"Vzz_1e21_V_per_m2": null}, "Se1": {"Vzz_1e21_V_per_m2": 4.14, "asymmetry": 0.37}, "Se2": {"Vzz_1e21_V_per_m2": 3.81, "asymmetry": 0.02}, "S": {"Vzz_1e21_V_per_m2": -1.24, "asymmetry": 0.0, "Vzz_axis": "at 78° to its shortest bond (to Sn)", "isotope": "33S", "quadrupole_coupling_size_MHz": 2.07, "highest_NQR_line_MHz": 1.04}}}, "structure": {"cell": {"a": 17.988, "b": 4.043, "c": 8.235, "beta": 103.88}, "sites": [["Sn", "4i", 0.1679, 0, 0.5979], ["Sn", "4i", 0.1731, 0, 0.0704], ["Sn", "4i", 0.4941, 0, 0.2528], ["P", "4i", 0.334, 0, 0.1665], ["Se", "2a", 0, 0, 0], ["Se", "4i", 0.3322, 0, 0.6674], ["S", "2c", 0, 0, 0.5]], "relaxed_in": "r²SCAN+rVV10", "starting_structure": "a calculated one from the Alexandria database"}, "ground_state": {"method": "r²SCAN+rVV10", "program": "dft", "energy_above_hull_meV_per_atom": 76, "magnetic_order": "none"}, "notes_on_the_results": {"notes": ["In 10²¹ V/m², Vzz comes out as −0.56 (asymmetry 0.97) at P. That isn't given as a value, since it changes much with the k-points.", "At S, a coarser mesh of k-points changes the gradient by 12%.", "By Löwdin's projections, S's p orbital along the axis of Vzz holds 1.55 electrons, and the two across it 1.51 each on average. These counts move charge from anions to cations, so they compare only between sites with like neighbours, and to about 0.03 electron. In our tests an imbalance of under 0.2 electron followed the gradient poorly.", "At Sn1, Sn2, Sn3, Se1 and Se2, a coarser mesh of k-points may change the gradient by up to a quarter, or by 0.04 × 10²¹ V/m² where it is small.", "Where the asymmetry is near 1, Vzz's sign and axis say little."]}, "run_times": {"this_property": ["r²SCAN+rVV10 single point with electric field gradients, 2 runs (12 atoms): 18 s (288 k-points) and 25 s (756 k-points) on 16 vCPUs (AMD EPYC).", "r²SCAN+rVV10 single point (12 atoms, 288 k-points): 23 s on 16 vCPUs (AMD EPYC).", "Together these used 18 vCPU-minutes."]}}